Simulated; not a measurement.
{"formula": "FeSe", "space_group": "P4/nmm", "property": "sound speeds, the Debye temperature, and rough estimates of the thermal conductivity", "method": {"name": "Christoffel's equation for sound, starting from the crystal as relaxed in MS2", "program": "VASP 6.6.1", "run_in": "MS2", "by_quantity": ["Debye temperature, longitudinal speed of sound, transverse speed of sound: MS2, from the elastic constants"], "in_general": "The elastic constants, from strained cells in the ground state's own method, give the speeds and the Debye temperature. Cahill's model gives the conductivity of a glass, and Slack's formula a rough one for the crystal, with no scattering calculated and the anharmonicity guessed from Poisson's ratio. In our test on 51 measured crystals, with r²SCAN's elastic constants, Slack's was typically off by a factor of 2.6, either way. The ground state's own program gives the stresses. Our own scripts fit the elastic constants to them, and apply the published formulas.", "caveats": ["MS2 has no long-range dispersion forces, so any speed that rests on contacts between neutral layers, chains or molecules is unsure."]}, "notes": ["MS2 has no long-range dispersion forces, so any speed that rests on contacts between neutral layers, chains or molecules is unsure."], "values": {"longitudinal_sound_speed_of_a_polycrystal_in_km/s": 2.57, "shear_sound_speed_of_a_polycrystal_in_km/s": 1.61, "Debye_mean_of_the_sound_speeds_in_km/s": 1.48, "highest_sound_speed_in_any_direction_in_km/s": 4.08, "lowest_sound_speed_in_any_direction_in_km/s": 1.04, "acoustic_impedance_of_a_polycrystal_in_MRayl": 13.3, "Debye_temperature_from_the_elastic_constants_in_K": 159, "least_lattice_thermal_conductivity_at_300_K_by_Cahill's_model_in_W/(m_K)": 0.41, "lattice_thermal_conductivity_at_300_K_by_Slack's_formula_in_W/(m_K)": 2.3}, "structure": {"origin_choice": 2, "cell": {"a": 3.832, "c": 5.868}, "sites": [["Fe", "2a", 0.75, 0.25, 0], ["Se", "2c", 0.25, 0.25, 0.2484]], "relaxed_in": "MS2", "starting_structure": "a measured one from the Crystallography Open Database"}, "notes_on_the_results": {"notes": ["Sound, from the elastic constants by VASP's MS2: in a polycrystal 2.57 km/s lengthwise and 1.61 in shear, from a bulk modulus of 16.2 GPa, a shear modulus of 13.5 GPa and a density of 5.20 g/cm³. Its acoustic impedance is 13.3 MRayl.", "The three waves' speeds in km/s are 3.52, 2.89 and 1.04 along a; 1.46, 1.04 and 1.04 along c. Over all directions they range from 1.04 to 4.08.", "Debye temperature: 159 K, from a mean speed of 1.48 km/s, which is over the single crystal's directions and weights the slowest waves most.", "Cahill's model gives 0.41 W/(m K) at 300 K for the conductivity that its lattice would have as a glass, which is roughly the least that it could have.", "Slack's formula gives 2.3 W/(m K) at 300 K, for 4 atoms in the primitive cell and a Grüneisen parameter of 1.19, which is only guessed from Poisson's ratio, 0.17. No scattering of phonons was calculated."]}, "run_times": {"this_calculation": ["The learned potential PET-OMat, finite-difference Hessian to precondition DFT's relaxation, 7 runs (8 atoms): 10 to 11 s each on 4 vCPUs (AMD EPYC), summing to 76 s.", "VASP, MS2 relaxation in a fixed cell for the elastic constants, 6 runs (8 atoms, 320 k-points, spin-polarised): from 23 min to 59 min (both of those: 3 steps) on 32 vCPUs (AMD EPYC), summing to 3.5 h.", "VASP, MS2 relaxation in a fixed cell for the elastic constants (8 atoms, 320 k-points, spin-polarised, 2 steps): 20 min on 16 vCPUs (AMD EPYC).", "Together these used 117 vCPU-hours."]}}